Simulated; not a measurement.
{"material": "amorphous In₁₁Sn₇Se₈₂", "nominal_atomic_percent": {"In": 11.0, "Se": 82.0, "Sn": 7.0}, "how_its_cells_were_made": "A learned potential (a NEP) cooled 6 melts of about 100 atoms (starting temperature 1200 K) at 0.7 K/ps, under 0.3 GPa, and another, PET-MAD, annealed them. VASP, in r²SCAN+rVV10 without spin, then relaxed each glass's atoms and volume at 0 K. The melts were cooled under a load, which was chosen to bring six trial glasses near their measured densities. So fast a quench leaves more disorder than a real glass has, and the composition may really crystallise or unmix.", "cell": "Number 4 of 6. One cell's values scatter about the glass's.", "atoms_in_the_cell": {"In": 10, "Se": 80, "Sn": 7}, "structure": {"method": "A learned potential's quench, last relaxed in r²SCAN+rVV10 by our DFT code.", "cubic_cell_side_angstrom": 14.149, "positions_angstrom": {"In": [[13.87, 0.71, 4.28], [2.37, 0.57, 1.62], [11.2, 2.3, 11.45], [0.28, 8.46, 11.75], [12.21, 1.5, 0.96], [0.79, 11.42, 6.82], [12.48, 4.99, 13.37], [5.77, 8.9, 12.04], [0.94, 4.64, 10.88], [11.84, 12.96, 8.35]], "Se": [[3.72, 0.14, 8.93], [4.92, 8.08, 3.39], [1.99, 8.5, 9.76], [4.69, 5.71, 7.23], [5.84, 0.21, 1.28], [2.5, 13.35, 13.42], [9.67, 8.39, 7.94], [10.71, 5.03, 5.82], [8.72, 1.63, 5.76], [7.09, 5.19, 1.6], [10.51, 6.03, 2.4], [9.99, 3.97, 7.88], [9.38, 10.99, 3.94], [1.91, 2.27, 3.77], [1.15, 13.01, 10.21], [0.78, 6.27, 12.98], [1.12, 13.98, 6.36], [2.78, 5.46, 1.9], [12.37, 4.55, 10.73], [7.76, 9.55, 4.87], [9.02, 2.01, 10.06], [13.79, 10.64, 12.97], [3.64, 4.54, 10.96], [7.85, 11.48, 0.83], [5.71, 2.36, 0.38], [0.99, 6.62, 8.76], [0.7, 9.02, 5.76], [0.86, 1.99, 11.4], [7.77, 4.73, 7.65], [14.06, 10.01, 1.09], [13.84, 11.4, 9.3], [10.71, 9.48, 2.72], [5.77, 7.7, 9.66], [9.66, 13.76, 6.42], [5.7, 10.49, 0.6], [1.6, 3.21, 7.67], [11.52, 13.4, 4.68], [9.3, 10.07, 13.74], [7.33, 4.59, 3.93], [3.74, 10.51, 11.36], [10.04, 13.99, 1.16], [13.96, 13.76, 1.85], [4.33, 9.96, 4.56], [3.09, 12.77, 3.23], [5.48, 3.32, 4.48], [12.09, 6.9, 0.94], [3.03, 8.78, 0.2], [8.43, 7.07, 1.83], [8.19, 13.2, 8.87], [3.45, 11.34, 7.41], [0.16, 3.2, 0.28], [12.3, 1.35, 8.51], [6.52, 13.13, 4.53], [7.48, 2.34, 11.8], [6.86, 11.39, 8.16], [6.49, 13.25, 11.63], [9.03, 7.78, 5.76], [12.4, 11.24, 2.15], [3.87, 4.9, 5.17], [14.0, 5.91, 4.46], [4.32, 13.88, 4.88], [12.69, 7.06, 8.53], [12.06, 11.55, 6.06], [12.33, 0.1, 12.41], [9.98, 12.12, 9.94], [10.22, 13.39, 13.07], [6.95, 4.67, 11.72], [10.52, 3.24, 13.87], [13.06, 4.67, 6.17], [8.25, 9.68, 11.71], [12.7, 8.57, 6.46], [4.34, 7.15, 13.38], [12.17, 8.41, 10.34], [4.11, 9.18, 6.84], [12.15, 2.62, 3.45], [5.49, 1.66, 8.28], [2.68, 7.67, 2.48], [7.77, 0.8, 3.73], [3.34, 2.81, 0.31], [8.97, 5.86, 11.53]], "Sn": [[4.99, 12.11, 9.8], [3.55, 1.64, 11.91], [8.07, 6.76, 9.26], [4.94, 12.71, 13.56], [0.67, 1.08, 8.86], [0.24, 3.95, 2.76], [3.95, 3.69, 8.6]]}}, "density": {"method": "The volume that VASP's r²SCAN+rVV10 gave after the learned potential's quench.", "known_error": "It was about 4% under the measured density in 32 chalcogenide glasses and films.", "g_per_cm3": 4.86}, "thermal_conductivity": {"method": "Calculated by the harmonic theory of Allen and Feldman, in r²SCAN+rVV10 without spin, by our plane-wave PAW DFT code. That relaxed the cell's atoms again at its volume, to 0.003 eV/Å, and found its force constants by perturbation theory, at 300 eV and Γ. They were interpolated to 4×4×4 wavevectors. The long-ranged forces of the Born charges are left out in this cell, where the filled and empty levels at that k-point, which may be a defect's, lie within 0.5 eV, and the levels there are smeared by 0.05 eV. A mode's diffusivity sums its couplings to the others by the heat flux, and we gave that sum's delta function a Gaussian's standard deviation of 0.35 meV, which is four spacings of the lower half of the modes. The modes have Bose–Einstein statistics, and the structure is frozen at every temperature. Anharmonicity, the long free paths of sound waves, any electrons' heat and a film's interfaces are left out.", "known_error": "It usually reads low, and it failed its check on changes. For about 35 chalcogenide glasses and films at room temperature, it gave a median of about 0.75 of the measured value, and 0.6 to 1.15 for eight in ten. Most bulk selenides read about 0.7, as did Ge₂Sb₂Te₅, the best-measured film, while one laboratory's films and two Te-rich glasses mostly read high. It followed the changes among bulk Ge–Ga–Se glasses, but among like tellurides it did worse than assuming none. Other temperatures are unchecked, and many such glasses soften or crystallise below 600 K.", "at_300_k_w_per_m_k": 0.147, "along_x_y_and_z_at_300_k_w_per_m_k": [0.141, 0.137, 0.163], "by_temperature_w_per_m_k": {"100 K": 0.136, "150 K": 0.143, "200 K": 0.145, "250 K": 0.146, "300 K": 0.147, "400 K": 0.148, "500 K": 0.148, "600 K": 0.148}}, "run_times": ["r²SCAN+rVV10 relaxation, perturbation theory and Allen–Feldman sums in our DFT code (97 atoms): 1,078 s on 16 vCPUs (AMD EPYC)."]}